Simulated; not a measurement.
{"series": "The residual resistivity of Ru (hcp) with Hf on sites of Ru", "what_changes": "their number", "about": "These values are gathered from the members' own records, and the series may have further members that aren't given here. A pair of members is compared in the methods that have both. The methods disagree on it if two put it in opposite orders, each by more than any stated margin, and it's otherwise too close to tell if one is within that margin. Signs are counted likewise. A percentage is null where the mean size is within the margin. Agreement between methods doesn't show that they're right.", "quantities": [{"quantity": "the residual resistivity, in µΩ·cm", "methods_and_checks": ["The Kubo–Greenwood formula on plane-wave DFT in VASP, with our own extrapolation from an added scattering rate η to none, in three random supercells of about 200 sites, with their atoms at rest after relaxations by a learned potential and then PBEsol. The cells' scatter leaves a value unsure by several per cent or more, in all the methods alike, so close members' order is unsure. We didn't calculate whether a crystal would hold so much disorder. We compared about 680 of our results with about 3 defects for each 100 sites, in PBEsol, with the dilute limit by another method and program, which they needn't match exactly. In hosts with ample carriers, about 530 defects with no spin gave a median of 0.99 times that limit, with four fifths between 0.78 and 1.22 times, and all between 0.3 and 2.5. Another 70 weak scatterers, whose limit is under 5 µΩ·cm, gave 0.8 to 2.3 times, and 34 that were run with spin 0.2 to 1.9. In semimetals and other hosts with few carriers, 46 gave 0.1 to 3.3 times. That leaves out the cases that we call unresolved and ten whose guests lay in another place, and no larger amount was compared. The functionals share these errors, so their spread is no bound on them. This method narrowly passed its lab check on crystals. r²SCAN (or PBEsol, for three with moments) was off by a factor of 1.32 on average, where our limit for passing is 1.35, against the measured residual resistivities of 21 crystals with 2 to 26% of vacancies or solutes. It gave 0.6 to 1.3 times the measured value, but 3.5 times for one nitride whose perfect crystal is unstable. It put in the right order all ten pairs that differ only in amount, and whose measured values differ by over 20%. None had interstitials or exchanged atoms, and none was of NiAl, TiN, Ru, Mo, Rh or Ir."], "members": [{"member": "3.1 for each 100 of all its sites", "r²SCAN": 13.3, "PBEsol": 13.2, "LDA": 13.1}, {"member": "12.0 for each 100 of all its sites", "r²SCAN": 54.1, "PBEsol": 53.3, "LDA": 53.1}], "agreement": {"margin": 2.0, "all methods": {"on_each_member's_sign": {"agree": 2, "disagree": 0}, "on_each_pair's_order": {"agree": 1, "disagree": 0}}, "PBEsol against r²SCAN": {"on_each_member's_sign": {"agree": 2, "disagree": 0}, "on_each_pair's_order": {"agree": 1, "disagree": 0}, "mean_difference": -0.45, "mean_absolute_difference_as_percent_of_the_mean_size": 1.3, "mean_absolute_difference_in_changes_between_members_as_percent_of_their_mean_size": 1.7}, "LDA against r²SCAN": {"on_each_member's_sign": {"agree": 2, "disagree": 0}, "on_each_pair's_order": {"agree": 1, "disagree": 0}, "mean_difference": -0.6, "mean_absolute_difference_as_percent_of_the_mean_size": 1.8, "mean_absolute_difference_in_changes_between_members_as_percent_of_their_mean_size": 2.0}}}]}